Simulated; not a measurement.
{"formula": "MgNiRuSn", "space_group": "F-43m", "property": "relaxed structure and formation energy", "method": {"name": "r²SCAN", "program": "dft", "known_error": "On alloys and other crystals with few anions or none in our tests, it missed measured formation enthalpies by 0.05 eV per atom and volumes by 1.5% on average. Its competing phases and elements may have used any of our builds. Put on one zero, their energies agreed within 0.13 meV per atom in nine of ten, but about one magnetic run in fifty ended in another state."}, "notes": ["A learned potential took the relaxation's first steps, and DFT finished it. No distortion of lower symmetry was looked for, except any that an order of spins or orbitals brings, so the crystal may be unstable against one.", "The values with spin–orbit coupling rest on a further run, with no atom moved. All the others leave it out.", "The hull is built from a list of measured and predicted phases of these elements, in the same method. Most of those were relaxed by a learned potential and then loosely by DFT, which in a few left the potential's cell as it was.", "In our tests the cohesive energies of 22 transition metals missed by 0.4 eV per atom on average, and a compound carries its elements' errors in proportion.", "The states at the Fermi level are averaged over about 0.1 eV.", "Our list of phases has no other structure of this formula, so none was compared.", "r²SCAN puts grey tin, the reference for Sn, about 0.1 eV per atom too far below white tin, the metal (against the real difference in Mehl et al., arXiv:2010.07168). So a metal's formation energy can be about 0.1 eV too high for each Sn atom, as our fit to measured intermetallics also finds, with a wide scatter. That changes its energy above the hull only where elemental Sn is a competing phase."], "structure": {"cell": {"a": 6.203}, "sites": [["Mg", "4a", 0, 0, 0], ["Ni", "4c", 0.25, 0.25, 0.25], ["Ru", "4d", 0.75, 0.75, 0.75], ["Sn", "4b", 0.5, 0.5, 0.5]], "relaxed_in": "r²SCAN", "before_relaxation": {"source": "a calculated one from the Open Quantum Materials Database", "space_group": "F-43m", "cell": {"a": 6.257}, "sites": [["Mg", "4a", 0, 0, 0], ["Ni", "4c", 0.25, 0.25, 0.25], ["Ru", "4d", 0.75, 0.75, 0.75], ["Sn", "4b", 0.5, 0.5, 0.5]]}}, "values": {"formation_energy_eV_per_atom": -0.186, "energy_above_hull_meV_per_atom": 44, "cohesive_energy_eV_per_atom": 4.17, "band_gap_eV": 0.0, "states_at_fermi_level_per_eV_per_atom": 0.47, "unenhanced_sommerfeld_coefficient_mJ_per_K2_per_mol_of_atoms": 1.1, "density_g_per_cm3": 8.43, "volume_Å3_per_atom": 14.91, "magnetic_order": "none", "list_of_orders": [{"order": "parallel spins (0.2 μB on Ni)", "energy_meV_per_magnetic_atom": -2.2}, {"order": "no moments", "energy_meV_per_magnetic_atom": 0}], "formation_energy_with_spin_orbit_eV_per_atom": -0.185, "band_gap_with_spin_orbit_eV": 0.0, "states_at_fermi_level_with_spin_orbit_per_eV_per_atom": 0.47, "dimensions_of_bonding": 3, "is_polar": false, "nearest_neighbours_Å": {"Mg–Ni": 2.69, "Mg–Ru": 2.69, "Ni–Sn": 2.69}, "neighbours": {"Mg": "4 Ni at 2.69 Å, 4 Ru at 2.69 Å and 6 Sn at 3.10 Å", "Ni": "4 Mg at 2.69 Å, 4 Sn at 2.69 Å and 6 Ru at 3.10 Å", "Ru": "4 Mg at 2.69 Å, 4 Sn at 2.69 Å and 6 Ni at 3.10 Å", "Sn": "4 Ni at 2.69 Å, 4 Ru at 2.69 Å and 6 Mg at 3.10 Å"}, "lowest_mixture_of_other_formulas": [{"formula": "Mg2Ni2RuSn2", "space_group": "Pmn2_1", "share_of_atoms": 0.875, "formation_energy_eV_per_atom": -0.264, "structure_is_from": "our own calculations"}, {"formula": "Ru", "share_of_atoms": 0.125}], "energy_above_that_mixture_meV_per_atom": 44}, "notes_on_the_results": {"notes": ["The formation energy is relative to hcp Mg, ferromagnetic fcc Ni, hcp Ru and grey Sn.", "This is the lowest state found from five collinear starts. The list's distances and energies, per Ni or Ru atom, are from rougher runs with fewer k-points, on the structure relaxed from parallel spins. With the two compared states relaxed and with the full k-points, the lowest of them loses its moments."]}, "run_times": {"relaxation_and_ground_state": ["The learned potential PET-OMat, first guess at the structure, which DFT may not use (4 atoms): 7 s on 4 vCPUs (Intel Xeon).", "r²SCAN single point, 7 runs: from 6 s (4 atoms, 8×8×8 k-mesh, spin-polarised, light settings) to 38 s (8 atoms, 256 k-points, spin-polarised, light settings) on 4 vCPUs (Intel Xeon), summing to 99 s.", "r²SCAN relaxation, 3 runs (4 atoms): from 29 s to 35 s (both of those: 9×9×9 k-mesh, spin-polarised, 5 steps) on 4 vCPUs (Intel Xeon), summing to 94 s.", "r²SCAN relaxation, 2 runs (4 atoms, 15×15×15 k-mesh, spin-polarised, 4 steps): 15 to 17 s each on 16 vCPUs (AMD EPYC).", "r²SCAN single point with band energies (4 atoms, 9×9×9 k-mesh, bands at 132 k-points): 10 s on 4 vCPUs (Intel Xeon).", "r²SCAN single point with density of states (4 atoms, 13×13×13 k-mesh): 9 s on 4 vCPUs (Intel Xeon).", "r²SCAN+SOC single point with density of states (4 atoms, 13×13×13 k-mesh): 10 s on 16 vCPUs (AMD EPYC).", "Together these used 26 vCPU-minutes."]}}